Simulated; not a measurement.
{"formula": "TlPbCeBr6", "space_group": "P-31c", "property": "orbital make-up of the electronic states", "method": {"name": "r²SCAN+U (U = 1 eV on Ce), with Löwdin's projections of the states", "program": "dft", "known_error": "We haven't tested it with a U on an f shell, and without a U another choice of orbitals often changes a share by 10 to 60% of itself, and typically moves a centre by 0.1 eV, or by 0.3 for an early metal's d and 0.7 for a metal's p."}, "notes": ["The DFT code projects the states on free atoms' orbitals, made orthogonal by Löwdin's method, and our own script averages over energy, so counts and shares are approximate.", "A shell's centre is the mean energy of the middle 80% of its filled states, over all its element's atoms, and its marks are the means around their 10% and 90% points. Its count includes its share of the bonds, so a formally empty shell has one too.", "Energies are from the valence-band top, and states are counted down to −12 eV, or −17 for Tl 6s, Tl 6p, Pb 6s, Pb 6p, Ce 5d and Br 4p. A shell may have gaps between its marks, so its centre is a mean and needn't be a level. Weight in a distant band can pull a mark far out, and the centre too.", "The U lowers the filled states of the shell that it acts on and raises the empty ones, so these figures depend on its size.", "The shares of the highest filled and the lowest empty state are means over any states that are degenerate with them. Those within 0.3 eV can differ, since a flatter band nearby can outweigh that state.", "The rest of the states lies in shells that aren't named, such as most elements' outer s, or in no orbital, as between the atoms. Most metals' empty p shells aren't projected on, so their neighbours' counts and shares take in part of that weight.", "The d shell of Ce is wide enough to take in part of the neighbours' states, so its weight in the filled states can be too high.", "These states are calculated without spin–orbit coupling, which would split Br 4p, Ce 4f, Pb 6p and Tl 6p.", "The remaining notes are on the crystal's structure and ground state.", "In our tests on UO₂, CeO₂ and CeF₃, the gap in r²SCAN+U was about 1 to 3 eV too narrow (against the measured gaps in Chen and Kaltsoyannis, J. Phys. Chem. C 126, 11426, 2022; Lukens et al., Chemical Science, 2023; and Itoh et al., Journal of Luminescence, 2009).", "r²SCAN+U can choose the wrong magnetic order, or give one to a crystal that really has none."], "caution": "The crystal's structure or ground state is in some doubt; see the notes after the results.", "structure": {"cell": {"a": 7.73, "c": 13.923}, "sites": [["Tl", "2b", 0, 0, 0], ["Pb", "2c", "1/3", "2/3", 0.25], ["Ce", "2d", "2/3", "1/3", 0.25], ["Br", "12i", 0.0105, 0.3682, 0.63]], "relaxed_in": "r²SCAN+U (U = 1 eV on Ce)", "starting_structure": "a calculated one from the Alexandria database"}, "values": {"filled_shells": {"Tl 6s": {"electrons_per_atom": 2.0, "centre_eV": -4.13, "lower_mark_eV": -5.0, "upper_mark_eV": -1.2}, "Tl 6p": {"electrons_per_atom": 0.7, "centre_eV": null, "lower_mark_eV": null, "upper_mark_eV": -2.0}, "Pb 6s": {"electrons_per_atom": 2.0, "centre_eV": -7.08, "lower_mark_eV": -8.1, "upper_mark_eV": -1.2}, "Pb 6p": {"electrons_per_atom": 1.3, "centre_eV": null, "lower_mark_eV": null, "upper_mark_eV": -2.5}, "Ce 5d": {"electrons_per_atom": 1.6, "centre_eV": null, "lower_mark_eV": null, "upper_mark_eV": -1.8}, "Ce 4f": {"electrons_per_atom": 1.2, "centre_eV": -0.12, "lower_mark_eV": -1.7, "upper_mark_eV": 0.0}, "Br 4p": {"electrons_per_atom": 5.4, "centre_eV": -2.27, "lower_mark_eV": -3.3, "upper_mark_eV": -1.4}}, "shares_within_0.3_eV_of_the_valence_band_top_percent": {"Ce 4f": 100}, "shares_within_0.3_eV_of_the_conduction_band_bottom_percent": {"Ce 4f": 96, "Br 4p": 3, "the rest": 1}, "shares_of_the_highest_filled_state_percent": {"Ce 4f": 100}, "shares_of_the_lowest_empty_state_percent": {"Ce 4f": 96, "Br 4p": 2, "Tl 6p": 1, "the rest": 1}, "other_spins_edge_below_the_valence_band_top_eV": 0.68, "other_spins_edge_above_the_conduction_band_bottom_eV": 0.84, "top_and_bottom_have_opposite_spins": false}, "ground_state": {"method": "r²SCAN+U", "program": "dft", "energy_above_hull_meV_per_atom": 28, "magnetic_order": "ferromagnetic", "kind_of_order_is_decided_in_this_method": false}, "notes_on_the_results": {"notes": ["Part of Tl 6p lies far down, among the s bands, which pull its lower mark down to −14.5 eV, and can pull its centre too, which comes out at −4.51 eV, so neither is given as a value.", "Part of Pb 6p lies far down, among the s bands, which pull its lower mark down to −13.7 eV, and can pull its centre too, which comes out at −4.10 eV, so neither is given as a value.", "Part of Ce 5d lies far down, among the s bands, which pull its lower mark down to −13.8 eV, and can pull its centre too, which comes out at −3.77 eV, so neither is given as a value.", "The remaining notes are on the crystal's structure and ground state.", "The magnetic order is undecided, since the lowest states are too close to rank with confidence. The spins lie 7.7 Å or more apart and hardly couple, so they would be paramagnetic at all but the lowest temperatures.", "The electrons with a U may settle in several states, and this is the lowest that a search found in this cell."]}, "run_times": {"this_property": ["r²SCAN+U single point with density of states (18 atoms, 48 k-points, 324-point k-mesh for the density of states, spin-polarised): 1.9 min on 16 vCPUs (Intel Xeon)."]}}